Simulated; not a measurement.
{"formula": "YScTeS", "space_group": "R3m", "property": "relaxed structure and formation energy", "method": {"name": "r²SCAN", "program": "dft", "known_error": "On compounds other than oxides and halides in our tests, it missed measured formation enthalpies by 0.06 eV per atom and volumes by 1.6% on average. Its competing phases and elements may have used any of our builds. Put on one zero, their energies agreed within 0.13 meV per atom in nine of ten, but about one magnetic run in fifty ended in another state."}, "notes": ["A learned potential took the relaxation's first steps, and DFT finished it. No distortion of lower symmetry was looked for, except any that an order of spins or orbitals brings, so the crystal may be unstable against one.", "The values with spin–orbit coupling rest on a further run, with no atom moved. All the others leave it out.", "The hull is built from a list of measured and predicted phases of these elements, in the same method. Most of those were relaxed by a learned potential and then loosely by DFT, which in a few left the potential's cell as it was.", "In our tests the cohesive energies of 22 transition metals missed by 0.4 eV per atom on average, and a compound carries its elements' errors in proportion.", "The states at the Fermi level are averaged over about 0.1 eV.", "Our list of phases has no other structure of this formula, so none was compared."], "structure": {"cell": {"a": 3.914, "c": 20.891}, "sites": [["Y", "3a", 0, 0, 0], ["Sc", "3a", 0, 0, 0.196], ["Te", "3a", 0, 0, 0.4344], ["S", "3a", 0, 0, 0.5957]], "relaxed_in": "r²SCAN", "before_relaxation": {"source": "a calculated one from the Alexandria database", "space_group": "R3m", "cell": {"a": 3.91, "c": 20.99}, "sites": [["Y", "3a", 0, 0, 0], ["Sc", "3a", 0, 0, 0.1958], ["Te", "3a", 0, 0, 0.4346], ["S", "3a", 0, 0, 0.5949]]}}, "values": {"formation_energy_eV_per_atom": -1.791, "energy_above_hull_meV_per_atom": 61, "cohesive_energy_eV_per_atom": 5.13, "band_gap_eV": 0.0, "states_at_fermi_level_per_eV_per_atom": 0.12, "unenhanced_sommerfeld_coefficient_mJ_per_K2_per_mol_of_atoms": 0.29, "density_g_per_cm3": 5.28, "volume_Å3_per_atom": 23.1, "magnetic_order": "none", "formation_energy_with_spin_orbit_eV_per_atom": -1.787, "band_gap_with_spin_orbit_eV": 0.0, "states_at_fermi_level_with_spin_orbit_per_eV_per_atom": 0.12, "dimensions_of_bonding": 3, "is_polar": true, "nearest_neighbours_Å": {"Sc–S": 2.65, "Y–S": 2.7, "Sc–Te": 3.01}, "neighbours": {"Y": "3 S at 2.70 Å, 3 Te at 3.09 Å and 3 Sc at 3.65 Å [YS₃Te₃ octahedron, angles 79 to 94°]", "Sc": "3 S at 2.65 Å, 3 Te at 3.01 Å and 3 Y at 3.65 Å [ScS₃Te₃ trigonal prism]", "Te": "3 Sc at 3.01 Å and 3 Y at 3.09 Å", "S": "3 Sc at 2.65 Å and 3 Y at 2.70 Å"}, "shortest_distances_of_other_pairs_Å": {"Y–Y": 3.91, "Sc–Sc": 3.91}, "lowest_mixture_of_other_formulas": [{"formula": "Sc2TeS", "space_group": "P6_3/mmc", "share_of_atoms": 0.5, "formation_energy_eV_per_atom": -1.759, "structure_is_by_analogy": true}, {"formula": "Y2TeS", "space_group": "P6_3/mmc", "share_of_atoms": 0.5, "formation_energy_eV_per_atom": -1.946, "structure_is_by_analogy": true}], "energy_above_that_mixture_meV_per_atom": 61}, "notes_on_the_results": {"notes": ["Through its 3 Te and 3 S, Y shares a face with 1 Sc, edges with 6 Y and 3 Sc, and corners with 9 Sc. Through its 3 Te and 3 S, Sc shares a face with 1 Y, edges with 3 Y and 6 Sc, and corners with 9 Y.", "The formation energy is relative to hcp Y (ferromagnetic in r²SCAN, unlike the real metal; the moments lower that metal by about 40 meV per Y atom), hcp Sc (ferromagnetic in r²SCAN, unlike the real metal; the moments lower that metal by about 40 meV per Sc atom), trigonal Te and orthorhombic S₈.", "No lower state came from starting with parallel spins.", "It has no gap, as the valence and conduction bands overlap, by at least 0.31 eV.", "With spin–orbit coupling it has no gap, as the valence and conduction bands overlap by at least 0.30 eV. Without it there is none, as they overlap by at least 0.31 eV. The two overlaps come from different k-points, so a change in them needn't all be the coupling's."]}, "run_times": {"relaxation_and_ground_state": ["The learned potential PET-MAD, first guess at the structure, which DFT may not use (4 atoms): 10 s on 4 vCPUs (AMD EPYC).", "r²SCAN single point, 4 runs (4 atoms): from 8 s (108 k-points, spin-polarised) to 10 s (432 k-points, spin-polarised, light settings) on 4 vCPUs (AMD EPYC), summing to 36 s.", "r²SCAN relaxation (4 atoms, 500 k-points, 6 steps): 11 s on 4 vCPUs (AMD EPYC).", "r²SCAN relaxation (4 atoms, 2,704 k-points, 4 steps): 14 s on 16 vCPUs (AMD EPYC).", "r²SCAN single point with band energies, 3 runs (4 atoms, 500 k-points): from 7 s (bands at 7 k-points) to 15 s (bands at 266 k-points) on 4 vCPUs (AMD EPYC), summing to 33 s.", "r²SCAN single point with band energies (4 atoms, 500 k-points, bands at 837 k-points): 13 s on 16 vCPUs (AMD EPYC).", "r²SCAN single point with density of states (4 atoms, 1,728 k-points): 20 s on 4 vCPUs (AMD EPYC).", "r²SCAN+SOC single point with density of states (4 atoms, 1,728 k-points): 15 s on 16 vCPUs (AMD EPYC).", "r²SCAN+SOC single point with band energies (4 atoms, 1,728 k-points, bands at 12 k-points): 14 s on 16 vCPUs (AMD EPYC).", "Together these used 22 vCPU-minutes."]}}